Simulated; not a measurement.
{"formula": "GaTaO4", "space_group": "Cmmm", "property": "large polarons", "method": {"name": "r²SCAN, by Fröhlich's model and Feynman's solution of it, from the band masses, the Born charges and the vibrations at Γ", "program": "dft", "known_error": "In our tests on six simple semiconductors and halides, the electrons' coupling lay within 20% of the value that follows from measurements in five (listed by Devreese, arXiv:cond-mat/0004497) and was half of it in CuCl (whose measured phonon we took from memory), and holes, edges of d or f bands and compounds of Pb, Bi or Po weren't tested."}, "notes": ["Spin–orbit coupling is left out. Where an edge is made of the levels of Ta, other than s levels, it can change that carrier's mass severalfold, and the other values change with the mass.", "Masses are in electron masses, at the polar phonons' energy from each band edge, and α is the Fröhlich coupling. The model leaves out short-range forces, which can trap a carrier whatever its α.", "The remaining notes are on the crystal's structure and ground state.", "The gap in r²SCAN is typically 20 to 30% too narrow, by our tests."], "caution": "Some of these results are doubtful; see the notes after them.", "structure": {"cell": {"a": 6.472, "b": 6.667, "c": 3.025}, "sites": [["Ga", "2a", 0, 0, 0], ["Ta", "2c", 0.5, 0, 0.5], ["O", "4h", 0.1956, 0, 0.5], ["O", "4i", 0, 0.3061, 0]], "relaxed_in": "r²SCAN", "starting_structure": "a calculated one from the Alexandria database"}, "values": {"electron_frohlich_coupling": 2.23, "electron_polaron_binding_meV": 174, "electron_polaron_mass_m_e": 1.1, "hole_frohlich_coupling": 3.48, "hole_polaron_binding_meV": 276, "hole_polaron_mass_m_e": 3.9, "mean_longitudinal_polar_phonon_meV": 76}, "ground_state": {"method": "r²SCAN", "program": "dft", "energy_above_hull_meV_per_atom": 30, "magnetic_order": "none"}, "notes_on_the_results": {"notes": ["ε∞ is 4.68 and ε₀ is 43.5, and 1/ε∞ − 1/ε₀, as a mean over directions, is 0.189. The longitudinal polar modes that screen most lie between 50 and 97 meV.", "Electrons, at Γ: the conductivity mass is 0.69, and α uses ⟨√m⟩² = 0.74. Summed over the polar modes, α is 2.23, and with a mean phonon of 76 meV the length √(ħ/2mω) is 8.3 Å. The polaron is bound by 174 meV, and its mass is 1.1.", "Holes, at Γ: the conductivity mass is 1.8, and α uses ⟨√m⟩² = 1.8. Summed over the polar modes, α is 3.48, and with a mean phonon of 76 meV the length √(ħ/2mω) is 5.3 Å. The polaron is bound by 276 meV, and its mass is 3.9. So heavy a carrier, with so short a length, may really be a small polaron, which this model doesn't describe.", "The remaining notes are on the crystal's structure and ground state.", "The crystal lies 30 meV per atom above another structure of this formula, one built by analogy with a form of InTaO₄, in space group P2/c."]}, "run_times": {"this_property": ["r²SCAN DFPT Γ-point phonons, permittivity and Born charges with their ground state (6 atoms, 216 k-points, further k-points of its own for the field's response): 13 s on 16 vCPUs (AMD EPYC).", "r²SCAN single point with band energies (6 atoms, 128 k-points, bands at 56 k-points): 8 s on 4 vCPUs (AMD EPYC).", "Together these used 4.0 vCPU-minutes."]}}